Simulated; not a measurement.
{"formula": "CuPSe2", "space_group": "Pnma", "property": "Bader charges", "method": {"name": "r²SCAN, with Bader's analysis of the density", "program": "our DFT code", "known_error": "In our tests on over 100 crystals, our DFT code's and VASP's mean charges of an element differed by 0.01 e in the median, and by about 0.3 e at most, in perchlorates, where our DFT code's match a calculation with all the electrons."}, "notes": ["A Bader charge is not an oxidation state: in a salt it's usually smaller, and in an alloy it also counts how the atoms share the space.", "Our own script averages the atoms' charges, and gives any maximum of the density on a bond between two like atoms of a non-metal or metalloid to those atoms.", "Electrons between the atoms, as in an electride, count as an atom's unless the density has a maximum there."], "values": {"mean_charges_e": {"Cu": 0.47, "P": 0.28, "Se": -0.37}, "mean_basin_volumes_Å3": {"Cu": 14.9, "P": 16.4, "Se": 29.9}}, "structure": {"cell": {"a": 8.278, "b": 3.955, "c": 11.17}, "sites": [["Cu", "4c", 0.2118, 0.25, 0.141], ["P", "4c", 0.049, 0.25, 0.4613], ["Se", "4c", 0.3066, 0.25, 0.5149], ["Se", "4c", 0.4822, 0.25, 0.2284]], "relaxed_in": "r²SCAN", "starting_structure": "a calculated one from the Alexandria database"}, "ground_state": {"method": "r²SCAN", "program": "our DFT code", "energy_above_hull_meV_per_atom": 60, "magnetic_order": "none"}, "run_times": {"this_property": ["Our DFT code, r²SCAN single point with Bader charges (16 atoms, 264 k-points): 47 s on 16 vCPUs (Intel Xeon)."]}}